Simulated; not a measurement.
{"formula": "AgVO2(IO3)2", "space_group": "Pccn", "property": "relaxed structure and ground state", "method": {"name": "r²SCAN", "program": "dft", "spin_orbit_shift_from": {"band gap": "r²SCAN+SOC", "formation energy": "r²SCAN+SOC"}, "in_general": "The crystal is relaxed with density functional theory in a plane-wave PAW code, using r²SCAN, a meta-GGA functional, with spin. DFT starts from a learned potential's guess (PET-MAD or PET-OMat) where that lies near the starting structure, and from the starting structure too where the guess goes far. A few collinear magnetic orders are tried wherever a moment survives, and the relaxation keeps the starting symmetry unless such an order lowers it. All this is at 0 K, for perfectly ordered crystals, without zero-point energy, spin–orbit coupling, a Hubbard U or long-range dispersion forces."}, "values": {"volume_Å3_per_atom": 14.02, "density_g_per_cm3": 5.33, "formation_energy_eV_per_atom": -0.916, "cohesive_energy_eV_per_atom": 3.65, "band_gap_eV": 1.48, "least_direct_gap_eV": 1.48, "formation_energy_with_spin_orbit_eV_per_atom": -0.904, "band_gap_with_spin_orbit_eV": 1.43, "magnetic_order": "none"}, "structure": {"cell": {"a": 10.695, "b": 17.814, "c": 14.133}, "sites": [["Ag", "8e", 0.2381, 0.1403, 0.2413], ["Ag", "8e", 0.248, 0.1347, 0.0129], ["V", "8e", 0.2312, 0.6072, 0.2371], ["V", "8e", 0.2356, 0.612, 0.9928], ["I", "8e", -0.0022, 0.5121, 0.3775], ["I", "8e", 0.0093, 0.2155, 0.6234], ["I", "8e", 0.0185, 0.7064, 0.6239], ["I", "8e", 0.0432, 0.0179, 0.375], ["O", "8e", 0.069, 0.1197, 0.6214], ["O", "8e", 0.0813, 0.1013, 0.1203], ["O", "8e", 0.1004, 0.1347, 0.8806], ["O", "8e", 0.1092, 0.1109, 0.3804], ["O", "8e", 0.1057, 0.2442, 0.7253], ["O", "8e", 0.1088, 0.6635, 0.7229], ["O", "8e", 0.1068, 0.2499, 0.0267], ["O", "8e", 0.1065, 0.5316, 0.276], ["O", "8e", 0.1142, 0.5242, 0.4723], ["O", "8e", 0.1218, 0.6724, 0.528], ["O", "8e", 0.1233, 0.6685, 0.0211], ["O", "8e", 0.1324, 0.5203, 0.9779], ["O", "8e", 0.1384, 0.5135, 0.776], ["O", "8e", 0.1386, 0.6764, 0.2225], ["O", "8e", 0.2431, 0.6266, 0.8747], ["O", "8e", 0.2469, 0.5698, 0.1261]], "relaxed_in": "r²SCAN", "starting_structure": "a measured one from the Crystallography Open Database", "before_relaxation": {"space_group": "Pccn", "cell": {"a": 10.709, "b": 17.599, "c": 14.286}, "sites": [["Ag", "8e", 0.2408, 0.135, 0.2419], ["Ag", "8e", 0.2472, 0.1305, 0.0127], ["V", "8e", 0.2363, 0.605, 0.2347], ["V", "8e", 0.2375, 0.6113, 0.9906], ["I", "8e", 0.0036, 0.5125, 0.3763], ["I", "8e", 0.014, 0.217, 0.6242], ["I", "8e", 0.0176, 0.7065, 0.6231], ["I", "8e", 0.0403, 0.0181, 0.3755], ["O", "8e", 0.0689, 0.1196, 0.6229], ["O", "8e", 0.0716, 0.1034, 0.1226], ["O", "8e", 0.1015, 0.1341, 0.8796], ["O", "8e", 0.1036, 0.1126, 0.3793], ["O", "8e", 0.107, 0.2466, 0.7253], ["O", "8e", 0.1085, 0.6657, 0.7213], ["O", "8e", 0.1101, 0.2498, 0.0274], ["O", "8e", 0.112, 0.5272, 0.2759], ["O", "8e", 0.1161, 0.5231, 0.4722], ["O", "8e", 0.1189, 0.6729, 0.5283], ["O", "8e", 0.1263, 0.6679, 0.024], ["O", "8e", 0.1288, 0.5194, 0.9771], ["O", "8e", 0.1345, 0.5142, 0.778], ["O", "8e", 0.1404, 0.674, 0.2209], ["O", "8e", 0.242, 0.6294, 0.8755], ["O", "8e", 0.2495, 0.5663, 0.1263]]}}, "measured": ["The calculation began from the structure of COD 7024505 (Sun et al., Dalton transactions (Cambridge, England : 2003), 2010, doi:10.1039/b917907k)."], "notes_on_the_results": {"notes": ["Relaxed AgVO₂(IO₃)₂: space group Pccn, 192 atoms in the primitive cell, 14.02 Å³ per atom, 5.33 g/cm³", "Neighbours: Ag1 has 7 O at 2.46 to 2.98 Å [1 more O at 3.52 Å]. Ag2 has 6 O at 2.42 to 2.58 Å [distorted AgO₆ trigonal prism; 1 more O at 3.08 Å]. V1 has 6 O (2 at 1.59 to 1.71, 3 at 1.97 to 2.00 and 1 at 2.24 Å, the nearest two 104° apart) [VO₆ octahedron, uneven bonds, angles 79 to 104°]. V2 has 6 O (2 at 1.62 to 1.69 and 4 at 1.93 to 2.26 Å, the nearest two 101° apart) [VO₆ octahedron, uneven bonds, angles 79 to 101°]. I1, I2, I3 and I4 have 3 O at 1.80 to 1.88 Å [IO₃ trigonal pyramid]. O1, O2, O3, O4, O5 and O7 have 1 I at 1.80 to 1.84 Å and 2 Ag at 2.42 to 2.70 Å. O6, O8, O10 and O12 have 1 I at 1.85 to 1.88 Å and 1 V at 1.93 to 1.99 Å (I–O–V 132 to 147°). O9 has 1 I at 1.84 Å and 1 V at 2.26 Å (I–O–V 131°). O11 and O14 have 1 V at 1.59 to 1.62 Å. O13 has 1 I at 1.82 Å, 1 V at 2.24 Å (I–O–V 140°) and 1 Ag at 2.98 Å. O15 has 2 V at 1.69 and 2.00 Å (160° apart). O16 has 2 V at 1.71 and 2.03 Å (134° apart). The shortest Ag–Ag distance is 3.23 Å and V–V 3.45 Å.", "DFT ends in this structure both from the starting structure and from a learned potential's guess.", "Formation energy: −0.916 eV per atom, from fcc Ag (space group Fm-3m), bcc V (space group Im-3m), solid I₂ (space group Cmce) and O₂ molecules.", "Magnetism: no moments survive from a start with parallel spins.", "Band gap (r²SCAN): 1.48 eV, direct, at Γ.", "Band gap in r²SCAN, with spin–orbit coupling: 1.43 eV, against 1.48 eV without it. With it the gap is direct, or nearly so.", "In r²SCAN the coupling raises the formation energy by 0.012 eV per atom, to −0.904."]}, "run_times": {"this_calculation": ["The learned potential PET-OMat, first guess at the structure, which DFT may not use (192 atoms): 44 s on 4 vCPUs (AMD EPYC).", "r²SCAN single point, 4 runs (192 atoms): from 48 s (4 k-points) to 6.9 min (4 k-points, spin-polarised) on 16 vCPUs, summing to 15 min.", "r²SCAN relaxation, 2 runs (192 atoms, 4 k-points): 2.1 min (8 steps) and 2.6 min (9 steps) on 16 vCPUs (AMD EPYC).", "r²SCAN single point with band energies, 2 runs (192 atoms, 4 k-points): 72 s (bands at 5 k-points) and 5.2 min (bands at 20 k-points) on 16 vCPUs.", "r²SCAN+SOC single point with band energies (192 atoms, 4 k-points, bands at 10 k-points): 11 min on 16 vCPUs (AMD EPYC).", "Together these used 9.9 vCPU-hours."]}}